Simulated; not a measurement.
{"formula": "Sr2YTaO6", "space_group": "P2_1/c", "property": "the electronic and static permittivities, Born charges and optical vibrations at Γ", "method": {"name": "the dielectric response, starting from the crystal as relaxed in B3LYP", "program": "our DFT code", "run_in": "B3LYP", "by_quantity": ["birefringence: B3LYP, of the electrons alone, at long wavelengths; in size", "refractive index: B3LYP, of the electrons alone, at long wavelengths"], "in_general": "Perturbation theory gives the electronic permittivity and, except in most magnets, the Born charges. Where it can't take the ground state's functional, another stands in. Harmonic vibrations give the ions' part. Against measurements, r²SCAN's electronic permittivity was typically 5% off (HSE06's 2%), at worst 31% high or 66% low, and the top frequency 3%. Across 120 crystals, r²SCAN's static permittivity was typically 4% off below 20, and 21% above. Our DFT code gives the electrons' response and force constants. A repeat uses VASP. Our own scripts take slopes where runs give only forces or Berry phases, impose symmetry and sum rules, find the modes, and apply Gonze and Lee's formulas.", "caveats": ["Our DFT code calculated the response to a field and the vibrations at Γ by perturbation theory in B3LYP, for the relaxed crystal. The force constants come from a coarser k-mesh than usual, and are corrected by the change that r²SCAN shows between the two. The field's k-mesh was a little too coarse. So the response is corrected by two thirds of the change that r²SCAN shows from that mesh to a converged one, since HSE06's electronic permittivity changed by about that share in our tests.", "Those differ slightly, which adds to the error of any difference between the runs, and can by itself fail a check."]}, "values": {"electronic_permittivity": 3.82, "static_permittivity": 28.0, "refractive_index": 1.956, "birefringence": 0.009, "lowest_optical_vibration_at_Γ_in_cm⁻¹": 86, "highest_vibration_at_Γ_without_the_longitudinal_shift_in_cm⁻¹": 788, "highest_vibration_at_Γ_with_the_longitudinal_shift_in_cm⁻¹": 788}, "structure": {"cell": {"a": 5.842, "b": 5.93, "c": 10.14, "beta": 125.01}, "sites": [["Sr", "4e", 0.2578, 0.0365, 0.7494], ["Y", "2a", 0, 0, 0], ["Ta", "2d", 0.5, 0, 0.5], ["O", "4e", 0.1851, 0.0249, 0.2659], ["O", "4e", 0.2675, 0.697, 0.0407], ["O", "4e", 0.3507, 0.2266, 0.045]], "relaxed_in": "B3LYP", "starting_structure": "a measured one from the Crystallography Open Database"}, "notes_on_the_results": {"notes": ["Our DFT code calculated the response to a field and the vibrations at Γ by perturbation theory in B3LYP, for the relaxed crystal. The force constants come from a coarser k-mesh than usual, and are corrected by the change that r²SCAN shows between the two. The field's k-mesh was a little too coarse. So the response is corrected by two thirds of the change that r²SCAN shows from that mesh to a converged one, since HSE06's electronic permittivity changed by about that share in our tests. Uncorrected, its mean is 3.78.", "Electronic permittivity ε∞, with the ions held: 3.83 along b, and from 3.80 to 3.84 in the plane of a and c, with a mean of 3.82. Well below the gap and above the vibrations, the mean gives a refractive index of 1.956, and the birefringence is 0.009.", "Born charges in e, as means over directions: Sr +2.47, Y +4.37, Ta +6.53, O1 −2.64 (principal values −4.24, −1.95 and −1.73), O2 −2.64 (principal values −4.25, −1.89 and −1.78), O3 −2.64 (principal values −4.27, −1.86 and −1.79).", "Static permittivity, with the ions free and the cell held: 27.1 along b, and from 25.5 to 31.2 in the plane of a and c, with a mean of 28.0. Of the 24.1 that the ions add to the mean, 2.97 comes from the vibration at 204 cm⁻¹ (kinetic energy 55% Y, 31% O and 11% Ta), 2.29 from that at 97 cm⁻¹ (32% Ta, 31% O, 19% Y and 18% Sr) and 1.98 from that at 121 cm⁻¹ (47% Sr, 26% Ta, 15% Y and 12% O). The lowest vibration that adds 0.1 or more is at 92 cm⁻¹ (73% Sr and 21% Ta), and adds 0.36. The polar vibrations' mean frequency, weighted by what each adds and taken over inverse squares, is 159 cm⁻¹.", "Optical vibrations at Γ, without the longitudinal shift, run from 86 to 788 cm⁻¹, and number 57. The lowest one's kinetic energy is 40% Sr, 40% Ta and 14% O, and the highest one's 100% O. With the field that a long polar wave brings, the polar vibrations reach 690 cm⁻¹ at most, so the highest frequency is still the 788 of one that isn't polar."]}, "run_times": {"this_calculation": ["Our DFT code, B3LYP DFPT Γ-point phonons with their ground state (20 atoms, 18 k-points): 27 min on 16 vCPUs (Intel Xeon).", "Our DFT code, r²SCAN DFPT Γ-point phonons with their ground state, 2 runs (20 atoms): 29 s (36 k-points) and 32 s (18 k-points) on 16 vCPUs.", "Our DFT code, B3LYP single point (20 atoms, 8 k-points): 14 s on 16 vCPUs (AMD EPYC).", "Our DFT code, B3LYP DFPT permittivity and Born charges with their ground state (20 atoms, 8 k-points): 2.5 min on 16 vCPUs (Intel Xeon).", "Our DFT code, r²SCAN DFPT permittivity and Born charges with their ground state (20 atoms, 8 k-points): 37 s on 16 vCPUs (Intel Xeon).", "Our DFT code, r²SCAN DFPT permittivity and Born charges with their ground state (20 atoms, 36 k-points, further k-points of its own for the field's response): 18 s on 16 vCPUs (Intel Xeon).", "Together these used 8.5 vCPU-hours."]}}